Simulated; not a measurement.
{"material": "amorphous Zr₅₁Ti₃₉Hf₁₀ oxide", "nominal_atomic_percent": {"Hf": 3.33, "O": 66.67, "Ti": 13.0, "Zr": 17.0}, "how_its_cells_were_made": "The learned potential PET-MAD-S 1.6 cooled 6 melts of about 100 atoms (starting temperature 3600 to 4000 K) at 78 to 88 K/ps, with its pressure corrected to DFT's, to 45% of their starting temperature, and then to 300 K in a few ps. VASP, in r²SCAN+rVV10 without spin, then relaxed each glass's atoms and volume at 0 K. Springs kept the hot anions from pairing. So fast a quench leaves more disorder than a real glass has, and the composition may really crystallise or unmix.", "cell": "Number 2 of 6. One cell's values scatter about the glass's.", "atoms_in_the_cell": {"Hf": 4, "O": 68, "Ti": 13, "Zr": 17}, "structure": {"method": "A learned potential's quench, last relaxed in r²SCAN+rVV10 by our DFT code.", "cubic_cell_side_angstrom": 10.581, "positions_angstrom": {"Hf": [[5.52, 1.0, 1.33], [3.12, 3.27, 9.5], [7.99, 5.11, 1.69], [4.4, 7.8, 5.04]], "O": [[7.11, 10.17, 8.19], [3.99, 5.22, 3.26], [2.23, 1.09, 5.82], [3.11, 1.55, 8.17], [1.83, 10.09, 8.91], [1.68, 3.47, 5.97], [3.83, 8.14, 7.1], [2.45, 7.68, 9.51], [4.53, 10.03, 8.59], [9.78, 1.16, 3.49], [9.85, 4.88, 0.11], [9.56, 6.3, 2.18], [3.76, 3.95, 7.64], [4.18, 3.36, 5.01], [7.94, 5.48, 4.04], [4.62, 1.63, 10.05], [9.26, 0.84, 0.5], [0.03, 6.47, 8.55], [7.8, 0.91, 5.9], [9.01, 4.33, 8.23], [6.92, 9.74, 4.25], [1.18, 8.71, 6.94], [2.2, 1.69, 0.08], [9.57, 9.76, 8.59], [5.18, 6.77, 8.78], [4.74, 0.55, 3.23], [9.34, 3.78, 2.84], [4.35, 6.46, 0.86], [7.15, 1.5, 2.6], [0.88, 3.32, 8.84], [4.8, 0.96, 6.32], [1.3, 6.61, 1.32], [4.68, 8.45, 3.05], [9.06, 8.49, 5.76], [6.86, 6.98, 1.69], [3.91, 10.28, 0.94], [1.91, 0.98, 3.1], [7.96, 6.99, 8.05], [8.66, 8.93, 2.6], [6.31, 2.56, 7.94], [6.59, 8.41, 9.92], [2.5, 7.15, 4.51], [1.63, 9.15, 1.64], [10.3, 0.41, 5.92], [6.18, 8.3, 6.46], [7.37, 5.59, 10.31], [1.55, 3.46, 3.34], [4.78, 4.16, 10.38], [2.5, 5.25, 9.25], [9.73, 6.0, 6.0], [6.19, 4.35, 2.39], [3.31, 9.55, 4.99], [4.32, 5.82, 5.8], [6.85, 0.9, 10.24], [0.29, 2.74, 1.16], [6.19, 6.95, 4.43], [9.03, 1.83, 8.15], [9.73, 8.35, 0.01], [1.76, 5.94, 6.59], [6.52, 9.75, 1.43], [8.16, 3.18, 0.71], [6.97, 5.0, 6.36], [0.27, 8.82, 3.93], [4.05, 2.56, 1.89], [9.74, 3.38, 5.7], [2.44, 4.3, 0.98], [6.76, 2.96, 4.91], [0.59, 5.6, 3.98]], "Ti": [[2.14, 2.32, 1.89], [5.84, 1.01, 8.68], [9.0, 0.29, 7.22], [2.65, 6.39, 0.15], [9.53, 4.81, 4.46], [4.48, 4.38, 1.56], [5.68, 8.54, 8.16], [8.82, 1.93, 2.0], [3.15, 0.29, 9.95], [6.0, 6.79, 10.56], [6.59, 8.55, 2.73], [3.5, 2.47, 6.46], [8.9, 5.94, 9.13]], "Zr": [[2.9, 10.1, 6.98], [0.42, 4.55, 7.32], [7.74, 3.13, 6.73], [3.55, 6.11, 7.72], [9.75, 2.84, 9.96], [0.58, 8.45, 8.97], [0.48, 4.78, 1.84], [7.7, 6.93, 5.99], [0.6, 7.52, 5.44], [0.76, 1.87, 4.76], [6.03, 1.03, 4.67], [9.02, 9.95, 4.32], [2.58, 5.0, 4.66], [10.49, 8.15, 1.93], [8.14, 9.86, 10.14], [3.07, 9.76, 2.89], [5.81, 4.78, 4.48]]}}, "density": {"method": "The volume that VASP's r²SCAN+rVV10 gave after the learned potential's quench.", "known_error": "It was 4% from the measured density (root mean square) in 45 oxide glasses and dense films.", "g_per_cm3": 5.57}, "thermal_conductivity": {"method": "Calculated by the harmonic theory of Allen and Feldman, in r²SCAN+rVV10 without spin, by our plane-wave PAW DFT code. That relaxed the cell's atoms again at its volume, to 0.003 eV/Å, and found its force constants by perturbation theory, at 500 eV and Γ. They were interpolated to 4×4×4 wavevectors, with the long-ranged forces of the Born charges. A mode's diffusivity sums its couplings to the others by the heat flux, and we gave that sum's delta function a Gaussian's standard deviation of 1.2 meV, which is four spacings of the lower half of the modes. The modes have Bose–Einstein statistics, and the structure is frozen at every temperature. Anharmonicity, the long free paths of sound waves, any electrons' heat and a film's interfaces are left out.", "known_error": "It usually reads low, and it failed its check on films. For about 55 bulk oxide glasses at room temperature, it gave a median 0.8 of the measured value, and 0.65 to 1.1 for eight in ten. About a quarter of those were measured as diffusivities, which we multiplied by our own heat capacities. For 19 oxide and nitride films the median was 0.8 too, but that range was 0.5 to 1.6, and it predicted the changes between one laboratory's films no better than assuming none. In–Zn and In–Ga–Zn oxides read 0.45 to 0.75, and no oxide of Hf or Zr could be checked. Other temperatures are nearly unchecked, and the cold values can be much lower still, as Si₃N₄'s was at 100 K.", "at_300_k_w_per_m_k": 1.02, "along_x_y_and_z_at_300_k_w_per_m_k": [1.02, 0.984, 1.07], "by_temperature_w_per_m_k": {"100 K": 0.451, "150 K": 0.667, "200 K": 0.828, "250 K": 0.943, "300 K": 1.02, "400 K": 1.13, "500 K": 1.18, "600 K": 1.22}}, "dielectric_response": {"method": "Perturbation theory in r²SCAN+rVV10 by our DFT code, on a shifted 2×2×2 mesh, with the ions' part from the harmonic modes at Γ. One soft mode can dominate that part in a cell.", "known_error": "These weren't themselves checked against measurements. In 356 oxide cells both constants were a median 2% above those of a method in VASP, whose static constant erred by about 25% against measured oxides. That one was 1.6 to 1.8 times too high for five of nine films with much La or Zr, and only 0.4 to 0.6 of the four highest measured constants, those of Nb₂O₅, SrTa₂O₆, LaLuO₃ and a bismuth borate.", "electronic_dielectric_constant": 5.13, "static_dielectric_constant": 26.0, "mean_born_charges_e": {"Hf": 5.15, "O": -2.6, "Ti": 4.98, "Zr": 5.4}}, "run_times": ["r²SCAN+rVV10 relaxation, perturbation theory with a field and Allen–Feldman sums in our DFT code (102 atoms): 693 s on 16 vCPUs (AMD EPYC)."]}